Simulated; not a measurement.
{"formula": "Ca2NiF6", "space_group": "P4_2/mnm", "property": "band gap and magnetic moments under pressure", "method": {"name": "r²SCAN+U (U = 2.4 eV on Ni), from cells of slightly less and more volume with the shape and atoms relaxed, at 0 K", "program": "dft", "known_error": "In our tests of r²SCAN on nine mostly stiff crystals without moments, the gap's dE/d ln V was on average 1.0 eV from the measured one and its dE/dP 7 meV per GPa, though a soft crystal's error per GPa can be many times that, and those tests say nothing of a magnet's slopes."}, "notes": ["The remaining notes are on the crystal's structure and ground state.", "In our tests on five chlorides and bromides, the gap in r²SCAN with a U was up to 1.5 eV too narrow. We have tested no fluoride, whose gap may be several eV too narrow.", "r²SCAN+U can choose the wrong magnetic order, or give one to a crystal that really has none."], "caution": "Some of these results are doubtful; see the notes after them.", "structure": {"cell": {"a": 5.008, "c": 10.138}, "sites": [["Ca", "4e", 0, 0, 0.334], ["Ni", "2a", 0, 0, 0], ["F", "4f", 0.2859, 0.2859, 0], ["F", "8j", 0.3141, 0.3141, 0.3476]], "relaxed_in": "r²SCAN+U (U = 2.4 eV on Ni)", "starting_structure": "a calculated one from the Alexandria database"}, "values": {"gap_slope_with_pressure_meV_per_GPa": 11.1, "gap_slope_with_log_volume_eV": -0.95, "least_direct_gap_slope_with_log_volume_eV": -1.29, "log_moment_slope_with_log_volume": -0.02, "hydrostatic_bulk_modulus_GPa": 85.4}, "ground_state": {"method": "r²SCAN+U", "program": "dft", "energy_above_hull_meV_per_atom": 71, "band_gap_eV": 5.45, "magnetic_order": "ferromagnetic", "kind_of_order_is_decided_in_this_method": false}, "notes_on_the_results": {"notes": ["With 2% less and more volume (steps of 0.02 in ln V), and the shape and atoms relaxed, in the same magnetic order, the pressure changes by +1.79 and −1.63 GPa, which is a bulk modulus of 85.4 GPa. Each 1% of volume changes a by 0.39% and c by 0.21%.", "The r²SCAN+U gap changes by +18 meV when squeezed and by −20 meV when stretched, so dE/d ln V is −0.95 eV and dE/dP is 11.1 meV per GPa.", "The least direct gap changes by +25 meV when squeezed and by −26 meV when stretched, so its dE/d ln V is −1.29 eV and its dE/dP is 15.0 meV per GPa.", "The integral of the spin density's size, which is 0.23 μB per atom, changes by +0.03% when squeezed and by −0.03% when stretched, so d ln m/d ln V is −0.02. The net moment doesn't change.", "A slope of under 1 eV in the volume is within the method's error, so even its sign is unsure.", "The remaining notes are on the crystal's structure and ground state.", "The magnetic order is undecided, since the lowest states are too close to rank with confidence.", "The gap depends on the order: in r²SCAN+U and on the same k-points, another state, with opposed spins and no net moment, has a gap that is 0.07 eV wider."]}, "run_times": {"this_property": ["r²SCAN+U relaxation in a fixed cell, 5 runs (18 atoms, 144 k-points, spin-polarised): from 8 s (2 steps) to 25 s (4 steps) on 16 vCPUs, summing to 79 s.", "r²SCAN+U single point with band energies, 3 runs (18 atoms, 144 k-points, bands at 15 k-points, spin-polarised): 12 to 15 s each on 16 vCPUs (Intel Xeon), summing to 41 s.", "Together these used 32 vCPU-minutes."]}}